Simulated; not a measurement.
{"formula": "CClF3", "space_group": "Cmc2_1", "property": "electric field gradients and quadrupole couplings", "method": {"name": "r²SCAN+rVV10", "program": "dft", "known_error": "In our tests on 74 crystals, 83 quadrupole couplings of various elements lay typically 10% from the measured ones, and within 25% four times in five, though small ones can be far off."}, "notes": ["The gradients are for atoms at rest. Vzz is the tensor's principal value of largest size. A coupling is the size of eQVzz/h, for the isotope's tabulated quadrupole moment Q (Stone, IAEA, INDC(NDS)-0833, 2021). A site's number counts its element's sites in the structure's order.", "The remaining notes are on the crystal's structure and ground state.", "In a crystal of molecules, the gap in r²SCAN+rVV10 was typically 35 to 45% narrower than by G₀W₀ in our tests."], "structure": {"cell": {"a": 7.024, "b": 9.472, "c": 4.571}, "sites": [["C", "4a", 0, 0.184, 0], ["Cl", "4a", 0, 0.3636, 0.0986], ["F", "4a", 0, 0.1705, 0.7107], ["F", "8b", 0.1535, 0.1201, 0.1064]], "relaxed_in": "r²SCAN+rVV10", "starting_structure": "a calculated one from the Materials Project"}, "values": {"sites": {"C": {"Vzz_1e21_V_per_m2": -1.15, "asymmetry": 0.02}, "Cl": {"Vzz_1e21_V_per_m2": 38.7, "asymmetry": 0.01, "Vzz_axis": "towards a neighbouring C", "isotope": "35Cl", "quadrupole_coupling_size_MHz": 76.4, "highest_NQR_line_MHz": 38.2}, "F1": {"Vzz_1e21_V_per_m2": 28.3, "asymmetry": 0.0}, "F2": {"Vzz_1e21_V_per_m2": 28.3, "asymmetry": 0.0}}}, "ground_state": {"method": "r²SCAN+rVV10", "program": "dft", "energy_above_hull_meV_per_atom": 19, "magnetic_order": "none"}, "notes_on_the_results": {"notes": ["Among the atoms of Cl, Vzz lies along 2 different directions.", "By Löwdin's projections, Cl's p orbital along the axis of Vzz holds 1.24 electrons, and the two across it 1.94 each on average. These counts move charge from anions to cations, so they compare only between sites with like neighbours, and to about 0.03 electron. In our tests such counts followed large changes of a gradient, but not always those of about 10%."]}, "run_times": {"this_property": ["r²SCAN+rVV10 single point with electric field gradients (10 atoms, 240 k-points): 13 s on 4 vCPUs (AMD EPYC).", "r²SCAN+rVV10 single point (10 atoms, 240 k-points): 14 s on 4 vCPUs (AMD EPYC).", "Together these used 1.8 vCPU-minutes."]}}